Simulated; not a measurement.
{"formula": "BaPuCl5", "space_group": "C2/c", "property": "Bader charges", "method": {"name": "r²SCAN+U (U = 1 eV on Pu), with Bader's analysis of the density", "program": "our DFT code", "known_error": "In our tests on over 100 crystals, our DFT code's and VASP's mean charges of an element differed by 0.01 e in the median, and by about 0.3 e at most, in perchlorates, where our DFT code's match a calculation with all the electrons."}, "notes": ["A Bader charge is not an oxidation state: in a salt it's usually smaller, and in an alloy it also counts how the atoms share the space.", "Our own script averages the atoms' charges, and gives any maximum of the density on a bond between two like atoms of a non-metal or metalloid to those atoms.", "The values leave out spin–orbit coupling.", "The remaining notes are on the crystal's structure and ground state.", "With spin–orbit coupling a gap in r²SCAN+U is usually too narrow, so it needn't be nearer the real one than the gap without.", "r²SCAN+U can choose the wrong magnetic order, or give one to a crystal that really has none."], "caution": "The crystal's structure or ground state is in some doubt; see the notes after the results.", "values": {"mean_charges_e": {"Ba": 1.66, "Pu": 2.08, "Cl": -0.75}, "mean_basin_volumes_Å3": {"Ba": 28.2, "Pu": 20.7, "Cl": 36.2}}, "structure": {"cell": {"a": 12.506, "b": 8.861, "c": 10.587, "beta": 114.99}, "sites": [["Ba", "4e", 0, 0.4523, 0.25], ["Pu", "4a", 0, 0, 0], ["Cl", "4e", 0, 0.0926, 0.25], ["Cl", "8f", 0.0246, 0.3048, 0.9782], ["Cl", "8f", 0.2335, 0.0409, 0.6248]], "relaxed_in": "r²SCAN+U (U = 1 eV on Pu)", "starting_structure": "a calculated one from the Alexandria database"}, "ground_state": {"method": "r²SCAN+U", "program": "our DFT code", "energy_above_hull_meV_per_atom": 86, "magnetic_order": "ferromagnetic", "kind_of_order_is_decided_in_this_method": false}, "notes_on_the_results": {"notes": ["The basins leave out 14% of the cell, where the density is under 0.001 electrons per bohr³.", "The remaining notes are on the crystal's structure and ground state.", "The ground state's moments on plutonium are the spins alone, without the orbital moments that spin–orbit coupling brings. The real moments on plutonium, and their order, may be quite different, or they may vanish.", "The magnetic order is undecided, since the lowest states are too close to rank with confidence."]}, "run_times": {"this_property": ["Our DFT code, r²SCAN+U single point with Bader charges (14 atoms, 96 k-points, spin-polarised): 80 s on 16 vCPUs (Intel Xeon)."]}}